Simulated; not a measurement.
{"formula": "AgTiF6", "space_group": "C2/m", "property": "refractive index and optical absorption", "method": {"name": "r²SCAN+rVV10 by independent particles, moved to HSE06's gap, without excitons, local fields, phonons or spin–orbit coupling", "program": "dft", "known_error": "We have no test on magnets, and in our tests on 54 other crystals with direct gaps over 1.2 eV, it missed the refractive index measured below the gap by 3% on average."}, "notes": ["The onsets share the error of HSE06's gap. We have no test on such magnets, and in our tests on 44 magnetic insulators of 3d metals HSE06 missed the measured gap by 0.7 eV on average.", "The remaining notes are on the crystal's structure and ground state.", "Without a U, the gap in r²SCAN+rVV10 of a compound with moments on an open d shell can be several times too narrow.", "r²SCAN+rVV10 can choose the wrong magnetic order, or give one to a crystal that really has none."], "caution": "Some of these results are doubtful; see the notes after them.", "values": {"refractive_index_at_long_wavelengths": 1.71, "electronic_permittivity": 2.91, "refractive_index_at_589_nm": 1.77, "refractive_index_at_589_nm_by_polarisation": {"at 48° from a": 1.64, "at 20° from c": 1.82, "along b": 1.83}, "birefringence_at_long_wavelengths": 0.144, "birefringence_at_589_nm": 0.191, "abbe_number": 13, "onset_of_direct_absorption_at_1_per_μm_eV": 3.14, "onset_above_band_gap_eV": 0.03, "onset_of_direct_absorption_at_10_per_μm_eV": 3.35, "direct_absorption_at_589_nm_per_μm": 0, "efficiency_of_an_ideal_solar_cell_0.5_μm_thick_by_direct_absorption_percent": 2.9}, "structure": {"cell": {"a": 8.528, "b": 5.664, "c": 5.111, "beta": 117.34}, "sites": [["Ag", "2a", 0, 0, 0], ["Ti", "2d", 0, 0.5, 0.5], ["F", "4i", 0.2787, 0, 0.474], ["F", "8j", 0.0759, 0.2642, 0.795]], "relaxed_in": "r²SCAN+rVV10", "starting_structure": "a calculated one from the Alexandria database"}, "ground_state": {"method": "r²SCAN+rVV10", "program": "dft", "energy_above_hull_meV_per_atom": 13, "magnetic_order": "antiferromagnetic"}, "notes_on_the_results": {"notes": ["Every transition is moved up by 1.88 eV, which makes the least direct gap 3.14 eV, as in HSE06. The band gap in HSE06 is 3.11 eV, and without phonons nothing is absorbed between the two.", "The transition across r²SCAN+rVV10's least direct gap is forbidden or nearly so: its Kane energy 2|p|²/m is under 0.01 eV. No transition at that point up to 3.0 eV higher has a mean Kane energy of 1 eV.", "Up to 10 eV, the mean ε₂, smoothed by 0.1 eV, has 6 peaks, of which the lowest in energy and the most prominent are 2.0 at 3.4 eV, 1.4 at 4.9 eV, 2.7 at 7.0 eV and 3.3 at 8.0 eV.", "Sunlight (AM1.5G) offers 1.3 mA/cm² above the band gap of 3.11 eV, of which a film 500 nm thick on a mirror, with no reflection at its front, absorbs 1.1. With only the radiative loss of a perfect absorber with that gap, a film's efficiency would be 2.9%. That is as uncertain as the absorption near the edge.", "The shift exceeds the gap that it corrects, so the strength of the absorption near the edge is uncertain. Where that absorption is strong, the index is uncertain too, even at long wavelengths. In a magnet one shift for all transitions is crude, and those within an ion's own shell, which colour many such crystals, are missing.", "The remaining notes are on the crystal's structure and ground state.", "Another structure of this formula, a measured one (COD 1509334) in space group P-1, lies 13 meV per atom below the crystal."]}, "run_times": {"this_property": ["HSE06 single point with band energies (16 atoms, 30 k-points, bands at 7 k-points, spin-polarised): 50 s on 16 vCPUs (AMD EPYC).", "r²SCAN+rVV10 single point with independent-particle optics, 2 runs (16 atoms, 196 k-points, spin-polarised): 26 s (1 k-point for the optics, 31 empty bands) and 7.4 min (58 empty bands, k·p interpolation between the k-points) on 16 vCPUs (AMD EPYC).", "Together these used 2.3 vCPU-hours."]}}